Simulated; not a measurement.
{"formula": "Li7RhO6", "space_group": "R3", "property": "band gap", "method": {"name": "HSE06, without phonons or spin–orbit coupling", "program": "dft", "known_error": "In our one test on a magnet of a 4d or 5d metal HSE06's gap was about 2 eV wider than the measured one, and in 44 magnetic insulators of 3d metals it missed by 0.7 eV on average."}, "notes": ["The least direct gap is taken within one spin.", "HSE06's band edges were sought on its k-mesh, at points where the ground state's bands lie at or near their edges, and where its own levels pointed to a narrower gap. So a place that symmetry doesn't fix is usually taken from those bands, and is only rough.", "Coordinates of k are in the reciprocal axes of the conventional cell.", "The remaining notes are on the crystal's structure and ground state.", "Without a U, r²SCAN can turn an insulating oxide or halide with moments into a metal.", "r²SCAN can give a metal moments that are too large, or that the real one lacks, and can choose the wrong order."], "caution": "Some of these results are doubtful; see the notes after them.", "structure": {"cell": {"a": 5.51, "c": 14.059}, "sites": [["Li", "3a", 0, 0, 0], ["Li", "9b", 0.0099, 0.7251, 0.5689], ["Li", "9b", 0.0112, 0.3859, 0.4552], ["Rh", "3a", 0, 0, 0.3456], ["O", "9b", 0.046, 0.6729, 0.0931], ["O", "9b", 0.0527, 0.3515, 0.9312]], "relaxed_in": "r²SCAN", "starting_structure": "a calculated one from the Alexandria database"}, "values": {"band_gap_eV": 0.99, "gap_type": "indirect", "valence_top_at": "near k = (0.6, −0.4, 0.4)", "conduction_bottom_at": "Γ", "least_direct_gap_eV": 1.21, "least_direct_gap_at": "near k = (0, 0.4, 0.8)"}, "ground_state": {"method": "r²SCAN", "program": "dft", "energy_above_hull_meV_per_atom": 42, "band_gap_eV": 0.0, "magnetic_order": "ferromagnetic"}, "notes_on_the_results": {"notes": ["Both edges belong to the minority spin.", "HSE06 was started in more than one way, since it can stay in whichever state of an open shell it begins with.", "The run that is given began from a filling of the orbitals that a search in PBEsol+U had found, with a U on the d or f orbitals in its semilocal first stage alone.", "It ends 1.5 meV per atom below the state that HSE06 reaches from r²SCAN's moments alone, on the same structure.", "Its orbitals have less symmetry than the structure, which wasn't relaxed in that state.", "A distortion would probably widen the gap, and an edge may lie at only some of the k-points that the structure makes equivalent.", "HSE06 can hold up moments and open a false gap in a compound of a 4d or 5d metal that is really a metal, as many ruthenates and molybdates are.", "The structure was relaxed as a metal's, since r²SCAN leaves it no gap.", "The remaining notes are on the crystal's structure and ground state.", "The Rh ions lie on a symmetry axis and, by a rough count from the net moment, may have their d level partly filled. Uniform strains that split it led to no clearly lower state, but no run started from a Jahn–Teller distortion that alternates from ion to ion. So r²SCAN could have missed a gap that needs such a distortion, or an order of the orbitals or charges.", "The ground state's Fermi level lies about 0.5 eV below a gap of about 2.0 eV, with 2 holes between them for every 14 atoms.", "The ground state leaves out spin–orbit coupling, which is strong on Rh, and can change or remove the moments, and with them the order and any gap."]}, "run_times": {"this_property": ["HSE06 single point with band energies, 3 runs (14 atoms, 5×5×5 k-mesh, spin-polarised): from 4.7 min (bands at 11 k-points) to 37 min (bands at 16 k-points) on 16 vCPUs (Intel Xeon), summing to 54 min.", "PBEsol+U single point (14 atoms, 25 k-points, spin-polarised): 8 s on 4 vCPUs (Intel Xeon).", "PBEsol+U search for the lowest filling of the orbitals (14 atoms, 25 k-points, spin-polarised, light settings): 79 s on 4 vCPUs (Intel Xeon).", "PBEsol+U single point, 3 runs (14 atoms, 25 k-points, spin-polarised): 4 to 13 s each on 16 vCPUs (Intel Xeon), summing to 28 s.", "Together these used 14 vCPU-hours."]}}